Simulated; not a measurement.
{"formula": "Lu4Zr3O12", "space_group": "P1", "property": "point defect", "of": {"defect": "Zr on Lu's site", "site": ["Lu", "1a", 0.0888, 0.5499, 0.2497]}, "method": {"name": "HSE06 supercell at one k-point, with the atoms held where r²SCAN left them after a search in PBEsol, and corrected for its size", "program": "VASP 6.6.1, with our DFT code for the band gap and the permittivities, and pydefect 0.10.1 for the correction"}, "notes": ["Where Zr has a partly filled d or f shell, its levels are less sure, since its structures and spins come from semilocal functionals, and a hybrid too can misplace such a shell.", "Only the nearest neighbours are listed, so longer bonds may be left out.", "The remaining notes are on the crystal's structure and ground state.", "The gap in r²SCAN is typically 20 to 30% too narrow, by our tests."], "caution": "Some of these results are doubtful; see the notes after them.", "values": {"host_band_gap_eV": 5.95, "stable_charges": null, "transition_levels": [{"charges": "+1/0", "above_valence_band_eV": 5.11, "below_conduction_band_eV": 0.84}, {"charges": "0/-2", "above_valence_band_eV": null, "below_conduction_band_eV": null}, {"charges": "-2/-3", "above_valence_band_eV": null, "below_conduction_band_eV": null}]}, "structure": {"cell": {"a": 6.299, "b": 6.316, "c": 6.323, "alpha": 99.11, "beta": 99.59, "gamma": 99.35}, "sites": [["Lu", "1a", 0, 0, 0], ["Lu", "1a", 0.0888, 0.5499, 0.2497], ["Lu", "1a", 0.5334, 0.2961, 0.1751], ["Lu", "1a", 0.7014, 0.8251, 0.469], ["Zr", "1a", 0.2505, 0.0791, 0.5487], ["Zr", "1a", 0.3924, 0.6916, 0.8607], ["Zr", "1a", 0.7807, 0.3843, 0.7216], ["O", "1a", 0.0733, 0.5954, 0.9026], ["O", "1a", 0.2138, 0.256, 0.2942], ["O", "1a", 0.3155, 0.7618, 0.544], ["O", "1a", 0.3358, 0.0069, 0.9359], ["O", "1a", 0.4482, 0.3698, 0.7642], ["O", "1a", 0.4697, 0.6304, 0.1752], ["O", "1a", 0.5707, 0.1211, 0.4586], ["O", "1a", 0.7136, 0.7542, 0.8036], ["O", "1a", 0.817, 0.5025, 0.442], ["O", "1a", 0.8163, 0.2733, 0.0268], ["O", "1a", 0.9744, 0.125, 0.6782], ["O", "1a", 0.9806, 0.8699, 0.2945]], "relaxed_in": "r²SCAN", "starting_structure": "a guess, made by putting other elements into another crystal's structure, and relaxing or resizing it with learned potentials"}, "ground_state": {"method": "r²SCAN", "program": "our DFT code", "energy_above_hull_meV_per_atom": 0, "magnetic_order": "none"}, "notes_on_the_results": {"notes": ["Charges from +1 to −3 were calculated, in a supercell of 76 atoms whose images lie 9.6 Å apart. There, at one mean-value k-point, away from Γ, VASP relaxed 22 defect structures with PBEsol, and then, with r²SCAN, the best at each charge that the defect held. A relaxation stops, often at its first step in the second functional, once it is predicted to gain under 4 meV more in the first or 8 meV in the second, and that gain is counted. One that runs out of steps may have up to 50 meV left. The size correction (after Kumagai and Oba) uses a static permittivity of 19 to 23 by axis. Of three sites it is on the one that is lowest at a charge of +1, by 0.01 and 0.02 eV in PBEsol. Its other charges were started only there, and on another site its levels may differ. Of the four sites that Lu has, only three were calculated.", "VASP then ran HSE06 on six of the defect's structures and on the perfect cell, with the atoms held. Those are the states that were stable in r²SCAN or might become so, with any other spin that lay lowest in PBEsol but that neither of the two could hold, and the hybrid hasn't tested any other charge. The valence-band top is the perfect cell's highest level, moved by r²SCAN's step from its k-point to the true top, and the gap of 6.0 eV is HSE06's by our DFT code.", "The study in r²SCAN has these doubts. At a charge of −2, but for the move of the conduction-band bottom to HSE06's, electrons are bound hardly more deeply than in the perfect crystal, if at all, and may lie on the host. So that charge isn't counted. By this method an electron also traps itself in the perfect crystal, by 0.72 eV, so no more than the rest of its depth binds it to the defect. Whether a charge more negative than 0 is stable isn't known, since that turns on an energy that this method can't give. The hybrid ran only on its structures, so a level beside a charge of −2 isn't settled here either.", "As the Fermi level rises through the gap, the defect's charge seems to go from +1 to 0, then −2, then −3. (+1/0) lies 5.11 eV above the valence-band top and 0.84 eV below the conduction-band bottom. (0/−2) isn't settled, and came out 5.36 eV above the valence-band top and 0.59 eV below the conduction-band bottom. It takes more than one electron at once (negative U), and there the charge −1 lies 0.10 eV higher. (−2/−3) isn't settled, and came out 5.50 eV above the valence-band top and 0.45 eV below the conduction-band bottom.", "Counting from the valence-band top, the study from r²SCAN's energies, in the same gap, has (+1/0) at 5.01 eV; (0/−2) at 5.29 eV; (−2/−3) at 5.40 eV. That study's energy at a charge of 0 isn't plain r²SCAN's, whose self-interaction tends to spread a carrier. The trapped electron's energy is taken from its orbital, as calculated in the same structure without that carrier. Not all of that study's levels are settled.", "At a charge of +1, it has 7 O at 2.07 to 2.43 Å, where Lu had 7 O at 2.17 to 2.51 Å. At a charge of 0, with one unpaired electron and 58% of the atoms' spin on one Zr, it has 7 O at 2.08 to 2.29 Å, where Lu had 7 O at 2.17 to 2.51 Å. At a charge of −2, with one unpaired electron and 58% of the atoms' spin on two Zr, it has 7 O at 2.08 to 2.33 Å, where Lu had 7 O at 2.17 to 2.51 Å. At a charge of −3, it has 7 O at 2.06 to 2.39 Å, where Lu had 7 O at 2.17 to 2.51 Å.", "With self-interaction taken out, the study in r²SCAN traps an electron 0.95 eV from the conduction-band bottom, at a charge of 0. Methods can differ by half an eV or more on such a carrier, even on one structure.", "HSE06 often makes so wide a gap too narrow, by a few tenths of an eV or, in the widest, by over 2 eV, so levels may lie further from one edge or both than is given, and one just inside the true gap may be missed.", "Another form of this crystal is 2 meV per atom lower, so this one may be unstable to a distortion that this supercell can't hold."], "on_the_method": {"known_error": "This sort of defect wasn't checked systematically, but donors' levels deeper than 0.1 eV were 0.3 eV from measured ones on average, and anion vacancies' 0.5 eV."}}, "run_times": {"this_property": ["Our DFT code, r²SCAN single point (19 atoms, 48 k-points): 23 s on 4 vCPUs (AMD EPYC).", "Our DFT code, HSE06 single point with band energies (19 atoms, 3×3×3 k-mesh, bands at 9 k-points): 3.9 min on 16 vCPUs (AMD EPYC).", "Our DFT code, r²SCAN single point with band energies (19 atoms, 100 k-points, bands at 4 k-points): 18 s on 16 vCPUs (AMD EPYC).", "Our DFT code, r²SCAN DFPT Γ-point phonons, permittivity and Born charges with their ground state (19 atoms, 48 k-points, further k-points of its own for the field's response): 88 s on 16 vCPUs (AMD EPYC).", "pydefect, finite-size charge corrections, 35 runs: 1 to 4 s each on 4 vCPUs, summing to 86 s.", "Its runs, timed or not, include those on the perfect crystal, and the semilocal search for the defect's structures."]}}